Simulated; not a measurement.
{"series": "Ions by the loss of F from WF6L (L neutral), in the gas", "what_changes": "the ligand L", "about": "These values are gathered from the members' own records, and the series may have further members that aren't given here. A pair of members is compared in the methods that have both. The methods disagree on it if two put it in opposite orders, each by more than any stated margin, and it's otherwise too close to tell if one is within that margin. Signs are counted likewise. A percentage is null where the mean size is within the margin. Agreement between methods doesn't show that they're right.", "quantities": [{"quantity": "the threshold at 0 K of dissociative attachment, with the electron on what is lost, in eV"}, {"quantity": "the threshold at 0 K of dissociative ionisation, in eV", "methods_and_checks": ["A threshold is the least energy that an electron has to bring for the parts at rest, with no barrier or resonance calculated, and a negative one means that the step gives out energy. Single points in PySCF, in a triple-zeta basis with diffuse functions (quadruple zeta for CCSD(T)), on ωB97X-D3(BJ) structures, with a shared spin–orbit shift and, unless the value is vertical, zero-point energy. A member may never have been made. Each ion has the lowest form that any start reached. Other isomers weren't searched for, and may lie lower. The check that follows covers only the members that are marked as within it. On 16 measured thresholds of dissociative ionisation (of halomethanes, three hydrides and three carbonyls), ωB97M-V is off by a mean of 0.25 eV (2.1%), which passes the limit of 3% that was set beforehand, as do its trends."], "members": [{"member": "e⁻ + WF6(NHMe2) → WF5(NHMe2)⁺ + F + 2 e⁻ (L = NHMe2, dimethylamine)", "ωB97M-V": 11.79, "PBE0-D3(BJ)": 11.64, "r²SCAN-D4": 11.83, "B2GP-PLYP-D3(BJ)": 11.66}, {"member": "e⁻ + WF6(NMe3) → WF5(NMe3)⁺ + F + 2 e⁻ (L = NMe3, trimethylamine)", "ωB97M-V": 11.59, "PBE0-D3(BJ)": 11.44, "r²SCAN-D4": 11.65, "B2GP-PLYP-D3(BJ)": 11.45}, {"member": "e⁻ + WF6(thf) → WF5(thf)⁺ + F + 2 e⁻ (L = thf, tetrahydrofuran)", "ωB97M-V": 11.46, "PBE0-D3(BJ)": 11.28, "r²SCAN-D4": 11.43, "B2GP-PLYP-D3(BJ)": 11.29}, {"member": "e⁻ + WF6(SMe2) → WF5(SMe2)⁺ + F + 2 e⁻ (L = SMe2, dimethyl sulfide)", "ωB97M-V": 11.83, "PBE0-D3(BJ)": 11.66, "r²SCAN-D4": 11.84, "B2GP-PLYP-D3(BJ)": 11.69}], "agreement": {"margin": 0.05, "all methods": {"on_each_member's_sign": {"agree": 4, "disagree": 0}, "on_each_pair's_order": {"agree": 5, "disagree": 0, "too_close_to_tell": 1}}, "PBE0-D3(BJ) against ωB97M-V": {"on_each_member's_sign": {"agree": 4, "disagree": 0}, "on_each_pair's_order": {"agree": 5, "disagree": 0, "too_close_to_tell": 1}, "mean_difference": -0.163, "mean_absolute_difference_as_percent_of_the_mean_size": 1.4, "mean_absolute_difference_in_changes_between_members_as_percent_of_their_mean_size": 8.4}, "r²SCAN-D4 against ωB97M-V": {"on_each_member's_sign": {"agree": 4, "disagree": 0}, "on_each_pair's_order": {"agree": 5, "disagree": 0, "too_close_to_tell": 1}, "mean_difference": 0.02, "mean_absolute_difference_as_percent_of_the_mean_size": 0.3, "mean_absolute_difference_in_changes_between_members_as_percent_of_their_mean_size": 22.9}, "B2GP-PLYP-D3(BJ) against ωB97M-V": {"on_each_member's_sign": {"agree": 4, "disagree": 0}, "on_each_pair's_order": {"agree": 5, "disagree": 0, "too_close_to_tell": 1}, "mean_difference": -0.145, "mean_absolute_difference_as_percent_of_the_mean_size": 1.2, "mean_absolute_difference_in_changes_between_members_as_percent_of_their_mean_size": 9.2}}}, {"quantity": "the threshold at 0 K of dissociative attachment, with the electron on what remains, in eV"}]}